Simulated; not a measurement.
{"formula": "TlPbI3", "space_group": "Cmcm", "property": "an insulator's gap by GW with its levels iterated, and r²SCAN's screening held", "method": {"name": "evGW₀, starting from the crystal as relaxed in r²SCAN+rVV10", "program": "VASP 6.6.1; our DFT code", "as_run": ["evGW₀, by VASP on top of our DFT code's G₀W₀, on the structure that r²SCAN+rVV10 relaxed in our DFT code, without spin–orbit coupling or phonons. The levels in G are iterated, while the orbitals and the screening stay r²SCAN's."], "by_quantity": ["band gap, least direct gap: evGW₀"], "in_general": "The quasiparticle levels are put back into the Green's function until they reproduce themselves, while the orbitals and the screening stay r²SCAN's. That suits s and p semiconductors, and fails where r²SCAN's bands are poor. Spin–orbit coupling and phonons are left out. On nine simple solids it missed measured gaps, with phonons' effect removed, by 0.1 eV on average and 0.4 at worst. Our DFT code calculates the first step and VASP the further cycles. Our own scripts extrapolate the first step in plane waves and k-points, add the cycles' change, and interpolate onto denser bands."}, "notes": ["evGW₀, by VASP on top of our DFT code's G₀W₀, on the structure that r²SCAN+rVV10 relaxed in our DFT code, without spin–orbit coupling or phonons. The levels in G are iterated, while the orbitals and the screening stay r²SCAN's."], "structure": {"cell": {"a": 4.617, "b": 14.915, "c": 11.796}, "sites": [["Tl", "4c", 0, 0.2473, 0.25], ["Pb", "4a", 0, 0, 0], ["I", "4c", 0, 0.919, 0.25], ["I", "8f", 0, 0.356, 0.5583]], "relaxed_in": "r²SCAN+rVV10", "starting_structure": "a measured one from the Crystallography Open Database"}, "values": {"band_gap_by_evGW₀_in_eV": 3.49, "least_direct_gap_by_evGW₀_in_eV": 3.49}, "notes_on_the_results": {"notes": ["Band gap by evGW₀: 3.49 eV, direct, at the zone-boundary point k = (0, 1, 0). Other k-points, in another valley or along a flat band, lie so near an edge in energy that whether the gap is direct is too close to tell. Taken at face value, the valence band is 0.03 eV lower at a point near k = (0.17, 0, 0) than at the zone-boundary point k = (0, 1, 0). Here k is in the reciprocal axes of the conventional cell.", "Between the two edge states r²SCAN gives a gap of 2.48 eV, one step of GW from it gives 3.36 and evGW₀ gives 3.49.", "One step keeps only the share Z of the correction, 0.77 at the top and 0.80 at the bottom, and iterating the levels restores part of the rest.", "Convergence: the first step is our DFT code's, extrapolated in its k-mesh and basis, with a remainder that is fitted to higher cutoffs in small cells. What the cycles add to it is VASP's, on 6 k-points with the screening cut off at 100 eV. The numerical error is about ±0.09 eV, its largest part from the first step's extrapolations.", "Spin–orbit coupling narrows r²SCAN's gap by 0.81 eV, which isn't included."], "on_the_method": {"caveats": ["The numerical error is about ±0.09 eV, its largest part from the first step's extrapolations."], "uncertainty_of_the_calculation": {"band gap": "0.09 eV"}}}, "run_times": {"this_calculation": ["Our DFT code, G₀W₀@r²SCAN quasiparticle energies with their ground state, 3 runs (10 atoms): from 56 s (4 k-points, 1,000 bands, 100 eV screening cutoff) to 92 s (4 k-points, 1,086 bands, 105 eV screening cutoff) on 4 vCPUs (AMD EPYC), summing to 4.0 min.", "Our DFT code, G₀W₀@r²SCAN quasiparticle energies with their ground state, 2 runs (10 atoms): 14 s (12 k-points, 1,000 bands, 100 eV screening cutoff) and 51 s (4 k-points, 2,049 bands, 165 eV screening cutoff) on 16 vCPUs (AMD EPYC).", "Our DFT code, G₀W₀@r²SCAN quasiparticle energies with their ground state (10 atoms, 4 k-points, 3,960 bands, 260 eV screening cutoff): 91 s on 60 vCPUs (AMD EPYC).", "Our DFT code, r²SCAN+rVV10 single point with band energies (10 atoms, 24 k-points, bands at 4 k-points): 19 s on 4 vCPUs (AMD EPYC).", "Our DFT code, r²SCAN single point, 2 runs (10 atoms): 16 s (24 k-points) and 33 s (96 k-points) on 4 vCPUs (AMD EPYC).", "Our DFT code, r²SCAN single point with band energies, 2 runs (10 atoms, 24 k-points): 17 s (bands at 4 k-points) and 40 s (bands at 49 k-points) on 4 vCPUs (AMD EPYC).", "Our DFT code, r²SCAN+SOC single point with band energies (10 atoms, 24 k-points, with a search for the band edges over many further k-points): 29 s on 16 vCPUs (AMD EPYC)."]}}